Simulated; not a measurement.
{"formula": "Sb2TeSe2", "space_group": "R3m", "property": "point defect", "of": {"defect": "Te vacancy"}, "method": {"name": "DD-RSH-CAM supercell at one k-point, with the atoms held where r²SCAN+rVV10 left them after a search in PBEsol, and corrected for its size", "program": "VASP 6.6.1, with our DFT code for the band gap and the permittivities, and pydefect 0.10.1 for the correction", "known_error": "Seven anion vacancies' levels were 0.2 eV from measured ones on average."}, "notes": ["Charges from +2 to 0 were calculated, in a supercell of 50 atoms whose images lie 10.9 Å apart. There, at one mean-value k-point, away from Γ, VASP relaxed seven defect structures with PBEsol, and then, with r²SCAN+rVV10, the best at each charge that the defect held. A relaxation stops, often at its first step in the second functional, once it is predicted to gain under 4 meV more in the first or 8 meV in the second, and that gain is counted. One that runs out of steps may have up to 50 meV left. The size correction (after Kumagai and Oba) uses a static permittivity of 21 to 189 by axis.", "The remaining notes are on the crystal's structure and ground state.", "The ground state's two gaps alone don't show whether spin–orbit coupling has inverted the bands.", "Without spin–orbit coupling, a narrow gap in r²SCAN+rVV10 of a compound of Sb, Te, Hg or Tl can be too wide as well as too narrow.", "With spin–orbit coupling a gap in r²SCAN+rVV10 is usually too narrow, unless the bands are inverted, so it needn't be nearer the real one than the gap without."], "caution": "Some of these results are doubtful; see the notes after them.", "values": {"host_band_gap_eV": 0.61, "stable_charges": null, "transition_levels": [{"charges": "+2/0", "above_valence_band_eV": null, "below_conduction_band_eV": null}]}, "structure": {"cell": {"a": 4.116, "c": 29.679}, "sites": [["Sb", "3a", 0, 0, 0], ["Sb", "3a", 0, 0, 0.2097], ["Te", "3a", 0, 0, 0.3928], ["Se", "3a", 0, 0, 0.6041], ["Se", "3a", 0, 0, 0.8258]], "relaxed_in": "r²SCAN+rVV10", "starting_structure": "a calculated one from the Materials Project"}, "ground_state": {"method": "r²SCAN+rVV10", "program": "our DFT code", "energy_above_hull_meV_per_atom": 9, "magnetic_order": "none"}, "notes_on_the_results": {"notes": ["VASP then ran DD-RSH-CAM on two of the defect's structures and on the perfect cell, with the atoms held. Those are the states that were stable in r²SCAN or might become so, and the hybrid hasn't tested any other charge. The valence-band top is the perfect cell's highest level, moved by r²SCAN's step from its k-point to the true top, and the gap of 0.6 eV is DD-RSH-CAM's by our DFT code. These values leave out spin–orbit coupling, which narrows the ground state's gap by 0.33 eV. DD-RSH-CAM's share of exact exchange falls from 100% at short range to 4% at long range, which is the inverse of the crystal's electronic permittivity, and is half way between at 0.4 Å.", "As the Fermi level rises through the gap, the defect's charge seems to go from +2 to 0. (+2/0) isn't settled: at a charge of +1, not every starting structure settled in the search for a distortion that traps its electron. Whatever that state's energy, the charges +2 and 0 cross 0.52 eV above the valence-band top and 0.09 eV below the conduction-band bottom. The charge of 0 may not be stable at all, since the state at a charge of +1 may lie lower. No negative state was found to be stable in the gap.", "Counting from the valence-band top, the study from r²SCAN+rVV10's energies, in HSE06's gap of 0.6 eV, has (+2/0) unsettled at 0.37 eV.", "At a charge of +2, its 3 nearest Sb (at first 2.96 Å away) move about 0.1 Å outwards. At a charge of 0, its 3 nearest Sb (at first 2.96 Å away) move by up to 0.3 Å inwards.", "No run was made at a negative charge, since the search stops where PBEsol shows no level of the defect's own for more electrons, so such a state isn't ruled out. Not every starting structure settled in the search for a distortion that traps an electron at a charge of +2, so a lower state at a charge of +1 may have been missed.", "The remaining notes are on the crystal's structure and ground state.", "Learned potentials relaxed some other structures of this formula and put them higher, and DFT didn't calculate them, so one may still be lower."]}, "run_times": {"this_property": ["Our DFT code, r²SCAN DFPT permittivity and Born charges with their ground state (5 atoms, 338 k-points, 3,267-point k-mesh for the density and further k-points of its own for the field's response): 53 s on 16 vCPUs (AMD EPYC).", "Our DFT code, RPA@r²SCAN dielectric matrix at one q-point with its ground state (5 atoms, 4 k-points, 1,303 empty bands, 150 eV screening cutoff): 13 s on 16 vCPUs (AMD EPYC).", "Our DFT code, DD-RSH-CAM single point (5 atoms, 121 k-points): 40 s on 16 vCPUs (AMD EPYC).", "Our DFT code, DD-RSH-CAM's screened stand-in single point with band energies (5 atoms, 121 k-points, bands at 7 k-points): 2.1 min on 16 vCPUs (AMD EPYC).", "Our DFT code, r²SCAN single point, 2 runs (5 atoms): 7 s (100 k-points) and 10 s (338 k-points) on 4 vCPUs (AMD EPYC).", "Our DFT code, r²SCAN single point with band energies, 4 runs (5 atoms): from 7 s (144 k-points, bands at 4 k-points) to 17 s (200 k-points, bands at 104 k-points) on 4 vCPUs (AMD EPYC), summing to 45 s.", "Our DFT code, HSE06 single point with band energies (5 atoms, 121 k-points, bands at 8 k-points): 1.9 min on 16 vCPUs (AMD EPYC).", "Our DFT code, r²SCAN DFPT Γ-point phonons, permittivity and Born charges with their ground state (5 atoms, 338 k-points, 3,267-point k-mesh for the density and further k-points of its own for the field's response): 74 s on 16 vCPUs (AMD EPYC).", "pydefect, finite-size charge corrections, 6 runs: 2 to 3 s each on 4 vCPUs (AMD EPYC), summing to 14 s.", "Its runs, timed or not, include those on the perfect crystal, and the semilocal search for the defect's structures."]}}